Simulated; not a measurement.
{"formula": "SrSn2As2", "space_group": "R-3m", "property": "pair of antisites", "of": {"defect": "Sn and Sr on each other's sites", "charge": 0}, "method": {"name": "r²SCAN+rVV10 supercell, relaxed in a fixed cell", "program": "dft", "known_error": "It wasn't checked against measurement; in our tests larger cells changed it by up to 0.52 eV, and may change it by more where the two atoms aren't neighbours or leave their sites."}, "notes": ["Two nearby atoms of unlike elements, from among As, Sn and Sr, were exchanged in a supercell of 50 atoms that repeats every 11.0 Å, and all atoms were relaxed in the fixed cell.", "The values leave out spin–orbit coupling."], "caution": "The crystal's structure or ground state is in some doubt; see the notes after the results.", "structure": {"cell": {"a": 4.225, "c": 26.698}, "sites": [["Sr", "3a", 0, 0, 0], ["Sn", "6c", 0, 0, 0.2088], ["As", "6c", 0, 0, 0.4072]], "relaxed_in": "r²SCAN+rVV10", "starting_structure": "a measured one from the Crystallography Open Database"}, "values": {"energy_to_exchange_two_nearby_atoms_eV": 1.17}, "ground_state": {"method": "r²SCAN+rVV10", "program": "dft", "energy_above_hull_meV_per_atom": 0, "magnetic_order": "none"}, "notes_on_the_results": {"notes": ["The cheapest pair is Sn–Sr (4.12 Å), whose exchange takes 1.17 eV.", "The mean distance to the atoms that were nearest to each site goes from 2.79 to 3.06 Å with Sr on Sn's site (3 As) and from 3.14 to 3.07 Å with Sn on Sr's site (6 As, which end at 2.91 to 3.25 Å).", "A learned potential (PET-OMat) gave DFT its first guesses, and found no other low minimum by pushing the atoms around this pair, leaving aside any in which it goes back. Also relaxed: As–Sn (2.79 Å), 0.55 eV higher. That comparison is only on the relaxation's coarser k-points. A further pair was relaxed only with that potential, which puts As–Sr (3.14 Å) higher, though it can misrank them.", "The remaining notes are on the crystal's structure and ground state.", "The ground state's bands, in r²SCAN+rVV10, touch or overlap only slightly, and that functional can close a real gap."]}, "run_times": {"this_property": ["The learned potential PET-OMat, relaxations of a supercell with an antisite pair (50 atoms, 3 defect positions): 28 s on 16 vCPUs (Intel Xeon).", "r²SCAN+rVV10 relaxation in a fixed cell, 3 runs (50 atoms, 18 k-points): from 62 s (4 steps) to 84 s (6 steps) on 16 vCPUs (AMD EPYC), summing to 3.6 min.", "r²SCAN+rVV10 single point, 2 runs (5 atoms): 12 s (180 k-points) and 48 s (1,200 k-points) on 4 vCPUs (AMD EPYC).", "r²SCAN+rVV10 single point (50 atoms, 120 k-points): 4.2 min on 16 vCPUs (AMD EPYC).", "Together these used 2.3 vCPU-hours.", "Its runs, timed or not, include those on the perfect crystal."]}}